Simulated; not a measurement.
{"formula": "Ca3LaAg2", "space_group": "Pmc2_1", "property": "plasma frequency and Fermi velocity", "method": {"name": "r²SCAN", "program": "The DFT code and BoltzTraP2 26.3.1", "known_error": "In our tests on 28 metals, its plasma frequencies missed the measured ones by 13% in the median and were mostly too high, most of all in the magnets Fe and FeSn, at 1.7 and 2.6 times the measured."}, "notes": ["BoltzTraP2 interpolated the bands from 1701 irreducible k-points. The sums over the Fermi surface are at 300 K, without spin–orbit coupling. The plasma frequency is Drude's, unscreened. All electrons are taken to have one mean free path λ, which isn't calculated. Correlations that make electrons heavier are left out.", "These are the figures of the magnetic order that is given, and can change much with that order."], "caution": "The crystal's structure or ground state is in some doubt; see the notes after the results.", "values": {"plasma_frequency_eV": 2.02, "rms_fermi_velocity_1e5_m_per_s": 2.14, "resistivity_times_mean_free_path_1e-16_ohm_m2": 27.9, "lowest_plasma_frequency_eV": 1.7, "highest_plasma_frequency_eV": 2.39, "resistivity_times_mean_free_path_along_best_axis_1e-16_ohm_m2": 21.8, "resistivity_times_mean_free_path_along_worst_axis_1e-16_ohm_m2": 36.2, "spin_polarisation_of_current_percent": -9}, "structure": {"cell": {"a": 4.989, "b": 9.767, "c": 7.555}, "sites": [["Ca", "2a", 0, 0.0776, 0], ["Ca", "2a", 0, 0.3174, 0.3774], ["Ca", "2b", 0.5, 0.1755, 0.6714], ["La", "2b", 0.5, 0.428, 0.0442], ["Ag", "2a", 0, 0.3666, 0.7819], ["Ag", "2b", 0.5, 0.1391, 0.2657]], "relaxed_in": "r²SCAN", "starting_structure": "a calculated one from the Alexandria database"}, "ground_state": {"method": "r²SCAN", "program": "dft", "energy_above_hull_meV_per_atom": 47, "magnetic_order": "ferromagnetic", "kind_of_order_is_decided_in_this_method": false}, "notes_on_the_results": {"notes": ["The plasma frequency is 2.39 eV along a, 1.91 along b and 1.70 along c, with a root mean square of 2.02.", "The resistivity times λ is 21.8 × 10⁻¹⁶ Ω m² along a, 29.4 along b and 36.2 along c, with a harmonic mean of 27.9.", "The mean plasma frequency is 1.36 eV for the majority spin and 1.49 eV for the minority spin, which add in squares. In these sums the two spins have 0.49 and 0.55 states per eV and atom, with root-mean-square velocities of 2.10 and 2.18 × 10⁵ m/s. With one relaxation time, the current's spin polarisation is 9%, in favour of the minority spin.", "The remaining notes are on the crystal's structure and ground state.", "The magnetic order is undecided, since the lowest states are too close to rank with confidence. DFT often gives a metal weak moments that the real one lacks, so this one's may not be real."]}, "run_times": {"this_property": ["r²SCAN single point with band energies, 13 runs (12 atoms, 240 k-points, spin-polarised): from 1.8 min (bands at 45 k-points) to 4.1 min (bands at 320 k-points) on 16 vCPUs (AMD EPYC), summing to 38 min.", "BoltzTraP2, band interpolation and Boltzmann transport, 5 runs (12 atoms): from 3 s (17 bands, 45 irreducible k-points) to 16 s (19 bands, 1,701 irreducible k-points) on 4 vCPUs (Intel Xeon), summing to 34 s.", "Together these used 10 vCPU-hours."]}}